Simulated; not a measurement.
{"fragment": "OH", "formula": "HO", "covered_by": "CH3C*, 6 in the cell, or 5.8 a nm²", "face": "Ir(111)", "about": "Part of a network of reactions for the thermal atomic layer deposition of Ir on itself. The slab was cut from the crystal at rev-vdW-DF2's lattice (a = 3.859 Å), and is 11.1 Å thick, with its lowest 67% of atoms held. In rev-vdW-DF2's tests of this slab with Cl, CO and an adatom, a finer k-mesh than the energies' moved an energy of adsorption by up to 0.02 eV (1.0%), a wider cell (where the site was the same) by 0.05 eV (2.3%), and more held layers by 0.06 eV (2.9%), where the percentages are of those energies' mean size.", "method": "Plane-wave PAW DFT in our DFT code. rev-vdW-DF2 made the structures and vibrations, from starts that learned potentials proposed, and r²SCAN+rVV10, optB88-vdW and RPBE are single points on those structures. optB88-vdW is close kin to rev-vdW-DF2, so their agreement shows little. RPBE has no dispersion, so it binds large fragments too weakly, to the slab and to each other. A star marks what is adsorbed. Energies are electronic, with no zero-point energy unless they say so. PET-MAD ran with D3 dispersion. The slab is Ir96, with its lowest 64 atoms held, in a cell of 1.03 nm² by 27.5 Å, with a dipole correction. Its k-mesh is 2×2 shifted for structures and 3×3 shifted for energies, which are extrapolated from a Gaussian smearing of 0.2 eV. Each energy had a search for lower electronic states. rev-vdW-DF2's also tested for a magnet, and the other methods have spin only where it found one. In a bond or a structure the slab's atoms are marked (s) and the layer's (l), and z is from the slab's highest atom under the layer alone. Atoms count as bonded within 1.22 times the sum of their covalent radii plus 0.1 Å, and hollows of different stacking aren't told apart. Wavenumbers are with the slab held still, so by the reduced mass the stretch of a bond to one of its atoms is too low, by up to about half where that atom is much the lighter. The layer is held still too, so the stretch of a heavy atom's bond to one of its light atoms can be several times too low. The layer's copies are spectators, and whatever the equation names is added to them. Every structure has that same count, which stay whole on the slab but are arranged anew, and its energy is taken against the layer alone, as its own search arranged it, which needn't be the lowest way. What is added can squeeze the spectators into the rest of a small cell, which can cost more than on a wide face at this coverage. Only a metal atom that is added, bare or in a complex, may bond to spectators, and not if one of its ligands is their like. Any other bond to one counts as another species, and so as another step. Whether such a layer would form, or last at a process's temperature, isn't tested here.", "the_layer_alone_in_rev-vdW-DF2": {"copies_by_their_bonds": {"C to 3 Ir": 6}}, "known_errors": ["Against 9 binding energies of H, O and small molecules on Ru, Rh and Ir, derived from measurements, the mean absolute error was 0.33 eV (29% of the mean size) in rev-vdW-DF2, 0.49 (43%) in r²SCAN+rVV10, 0.33 (29%) in optB88-vdW and 0.29 (25%) in RPBE. In rev-vdW-DF2, all of them were too strong. RPBE's error is mostly that of NH₃ and two alkanes, which it binds too weakly or not at all. In rev-vdW-DF2, 7 differences between them of over 0.2 eV (0.61 on average) were 25% off, and 100% had the right sign. So rev-vdW-DF2 missed our pass mark (0.2 eV and 25%, with differences under 50% off and 85% right in sign). Trends between faces are barely tested. No measured case had a halogen, a precursor or a large ligand, or was on Mo or a compound.", "That check is of clean faces. Among spectators only two values were checked, water's binding among O on Ru and CO's barrier to burning among O on Rh (with 0.44 of a layer, against the measured 0.5), and the mean absolute error was 0.18 eV (20% of the mean size) in rev-vdW-DF2, 0.33 (37%) in r²SCAN+rVV10, 0.18 (21%) in optB88-vdW and 0.27 (30%) in RPBE. These are too few for a pass.", "A lower arrangement may exist. A fragment that is no step's reactant has seldom had such a start.", "Of 161 random states and tops on covered faces, a search twice as long from another seed found one lower by over 0.1 eV for 29 (18%), by 1.12 eV at most, and only a higher one for 25. It found one for 1 of the 2 that had none.", "In 14 random cases with no spin in the narrower cells, VASP's r²SCAN+rVV10 gave the saddles' heights over their two ends within 0.008 eV of this program's on average (1.0% of their mean size), and 0.04 eV at worst."], "search": "The learned potential PET-MAD relaxed 72 starts, and then 32 changes to the lowest. Some were set aside, as a spectator broke up (19 starts). Another learned potential relaxed the lowest again. DFT relaxed 5 of the proposed structures.", "reaction": "H2O(g) → OH* + 0.5 H2(g)", "its_energy_eV": {"covered": {"rev-vdW-DF2": 0.21, "r²SCAN+rVV10": 0.11, "optB88-vdW": 0.17, "RPBE": 0.82, "range": "0.71 eV, 217% of their mean size (0.10 eV without RPBE)", "signs": "agree"}, "clean": {"rev-vdW-DF2": 0.2, "r²SCAN+rVV10": 0.1, "optB88-vdW": 0.18, "RPBE": 0.67}}, "rise_from_the_clean_face_eV": {"rev-vdW-DF2": 0.01, "r²SCAN+rVV10": 0.02, "optB88-vdW": -0.01, "RPBE": 0.15, "range": "0.16 eV, of values near zero (0.03 eV without RPBE)", "signs": "too near zero to tell"}, "in_rev-vdW-DF2": {"bonded": "O to 1 Ir", "bonded_on_the_clean_face": "O to 2 Ir", "bonds_to_the_slab_Å": {"O1–Ir(s)": [2.03]}, "own_bonds_Å": {"O1–H2": 0.98}, "bader_charge_e": -0.47, "bader_charges_e": {"O1": -0.99, "H2": 0.52}, "work_function_eV": {"the_layer_alone": 3.91, "with_it": 4.03}, "wavenumbers_cm-1": "186 199 279 453 902 3594", "to_the_nearest_spectators_Å": ["O1–H(l) 2.26", "O1–H(l) 2.27", "O1–H(l) 2.67"], "structure_Å": "O1 0.00 0.00 1.93; H2 0.01 0.95 2.17; Ir(s) -0.01 0.01 -0.10; H(l) 1.82 -0.83 2.99; H(l) -1.83 -0.82 2.99; H(l) -0.01 -2.35 3.20"}, "run_times": ["a search for a fragment's layers with the learned potential PET-MAD (156 atoms): 2,555 s on 16 vCPUs (AMD EPYC).", "anneals by molecular dynamics, and relaxations with a learned potential, and not DFT (126 atoms): 113 s on one shared H100.", "relaxations with a learned potential, and not DFT, 2 runs (126 to 128 atoms): 1 to 2 s each on one shared H100.", "rev-vdW-DF2 relaxation of a slab in our DFT code, 9 runs (126 to 128 atoms): 66 to 450 s each on 16 vCPUs (AMD EPYC, Intel Xeon).", "rev-vdW-DF2 single point on a slab in our DFT code, with a search for lower electronic states, 3 runs (126 to 128 atoms): 61 to 1,214 s each on 16 vCPUs (AMD EPYC, Intel Xeon).", "a search for a fragment's poses with the learned potential PET-MAD (98 atoms): 75 s on 16 vCPUs (AMD EPYC).", "a search for a fragment's poses among spectators with the learned potential PET-MAD (128 atoms): 710 s on 16 vCPUs (Intel Xeon).", "r²SCAN+rVV10 single point on a slab in our DFT code, with a search for lower electronic states, 2 runs (126 to 128 atoms): 298 to 377 s each on 16 vCPUs (AMD EPYC).", "optB88-vdW single point on a slab in our DFT code, with a search for lower electronic states, 2 runs (126 to 128 atoms): 75 to 100 s each on 16 vCPUs (AMD EPYC).", "RPBE single point on a slab in our DFT code, with a search for lower electronic states, 2 runs (126 to 128 atoms): 61 to 85 s each on 16 vCPUs (AMD EPYC).", "rev-vdW-DF2 force constants of an adsorbate by finite differences in our DFT code (128 atoms): 701 s on 16 vCPUs (Intel Xeon)."]}